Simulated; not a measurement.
{"formula": "Zr2CuGa2", "space_group": "C2/m", "property": "orbital make-up of the electronic states", "method": {"name": "r²SCAN, with Löwdin's projections of the states", "program": "our DFT code", "known_error": "In our tests on 61 crystals, our DFT code and VASP agreed within 0.05 eV on a centre and 1 point on a share nine times in ten, but another choice of orbitals often changes a share by 10 to 60% of itself, and typically moves a centre by 0.1 eV, or by 0.3 for an early metal's d and 0.7 for a metal's p."}, "notes": ["Our DFT code projects the states on free atoms' orbitals, made orthogonal by Löwdin's method, and our own script averages over energy, so counts and shares are approximate.", "A shell's centre is the mean energy of the middle 80% of its filled states, over all its element's atoms, and its marks are the means around their 10% and 90% points. Its count includes its share of the bonds, so a formally empty shell has one too.", "Energies are from the Fermi level, and states are counted down to −12 eV, or −17 for Zr 4d, Ga 4s and Ga 4p. A shell may have gaps between its marks, so its centre is a mean and needn't be a level. Weight in a distant band can pull a mark far out, and the centre too.", "Densities of states are of both spins, and are converged to about 5%, except beside narrow peaks and in dips. Those at the Fermi level are averaged over about 0.1 eV, so beside a steep edge they take in its tail.", "The rest of the states lies in shells that aren't named, such as most elements' outer s, or in no orbital, as between the atoms. Most metals' empty p shells aren't projected on, so their neighbours' counts and shares take in part of that weight."], "structure": {"cell": {"a": 10.016, "b": 4.069, "c": 9.661, "beta": 117.29}, "sites": [["Zr", "4i", 0.0033, 0, 0.3231], ["Zr", "4i", 0.1832, 0, 0.0969], ["Cu", "4i", 0.278, 0, 0.653], ["Ga", "4i", 0.356, 0, 0.4351], ["Ga", "4i", 0.4767, 0, 0.1183]], "relaxed_in": "r²SCAN", "starting_structure": "a calculated one from the Alexandria database"}, "values": {"filled_shells": {"Zr 4d": {"electrons_per_atom": 3.0, "centre_eV": -1.67, "lower_mark_eV": -5.4, "upper_mark_eV": -0.3}, "Cu 3d": {"electrons_per_atom": 9.6, "centre_eV": -3.45, "lower_mark_eV": -4.1, "upper_mark_eV": -2.5}, "Ga 4s": {"electrons_per_atom": 1.1, "centre_eV": -6.73, "lower_mark_eV": -8.7, "upper_mark_eV": -2.7}, "Ga 4p": {"electrons_per_atom": 2.6, "centre_eV": -2.48, "lower_mark_eV": -6.0, "upper_mark_eV": -0.7}}, "states_at_the_fermi_level_per_eV_per_atom": 0.4, "mean_states_per_eV_per_atom_in_ranges_from_the_fermi_level": {"−1.5 to 0 eV": 0.8, "−0.3 to 0 eV": 0.54, "0 to 0.3 eV": 0.37, "0 to 1.5 eV": 0.44}, "shares_at_the_fermi_level_percent": {"Zr 4d": 71, "Ga 4p": 17, "Cu 3d": 6, "Ga 4s": 1, "the rest": 5}, "states_at_the_fermi_level_per_eV_per_atom_of_its_element": {"Zr 4d": 0.72, "Cu 3d": 0.11, "Ga 4s": 0.011, "Ga 4p": 0.18}}, "ground_state": {"method": "r²SCAN", "program": "our DFT code", "energy_above_hull_meV_per_atom": 6, "magnetic_order": "none"}, "notes_on_the_results": {"notes": ["Within 1.5 eV of the Fermi level the density of states, per eV and atom and averaged over about 0.1 eV, is highest (1.00) at −0.45 eV. It stays above half of that from −2.12 to −0.12 eV, which reaches beyond those 1.5 eV. Within 1.5 eV of the Fermi level it is lowest (0.30) at +1.40 eV."]}, "run_times": {"this_property": ["Our DFT code, r²SCAN single point with density of states (10 atoms, 10×10×10 k-mesh, 18×18×18 k-mesh for the density of states): 1.9 min on 16 vCPUs (AMD EPYC)."]}}